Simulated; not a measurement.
{"formula": "LiInGa2F8", "space_group": "P-3", "property": "relaxed structure and formation energy", "method": {"name": "r²SCAN", "program": "dft", "known_error": "On oxides and halides in our tests, it missed measured formation enthalpies by 0.07 eV per atom and volumes by 1% on average. Its competing phases and elements may have used any of our builds. Put on one zero, their energies agreed within 0.13 meV per atom in nine of ten, but about one magnetic run in fifty ended in another state."}, "notes": ["The hull is built from a list of measured and predicted phases of these elements, in the same method. Most of those were relaxed by a learned potential and then loosely by DFT, which in a few left the potential's cell as it was.", "A label such as F1 counts that element's sites, in the structure's order.", "The formation energy is relative to bcc Li, tetragonal In, α-Ga and F₂ molecules.", "Our list of phases has no other structure of this formula, so none was compared.", "The gap of a halide in r²SCAN is typically 25 to 35% too narrow, by our tests."], "values": {"formation_energy_eV_per_atom": -2.665, "energy_above_hull_meV_per_atom": 122, "cohesive_energy_eV_per_atom": 4.06, "band_gap_eV": 3.97, "gap_is_direct": false, "least_direct_gap_eV": 4.57, "density_g_per_cm3": 3.89, "volume_Å3_per_atom": 14.71, "magnetic_order": "none", "dimensions_of_bonding": 3, "is_polar": false, "nearest_neighbours_Å": {"Ga–F": 1.78, "Li–F": 1.98, "In–F": 3.02}, "neighbours": {"Li": "6 F at 1.98 Å [LiF₆ octahedron]", "In": "12 F (6 at 3.02 and 6 at 3.08 Å) [distorted InF₁₂ cuboctahedron]", "Ga": "4 F (3 at 1.78 and 1 at 1.79 Å) [GaF₄ tetrahedron, angles 105 to 114°]", "F1": "1 Ga at 1.79 Å and 3 In at 3.02 Å", "F2": "1 Ga at 1.78 Å, 1 Li at 1.98 Å and 1 In at 3.08 Å"}, "shortest_distances_of_other_pairs_Å": {"Li–Ga": 3.4, "In–Ga": 3.7, "Li–In": 3.79}, "lowest_mixture_of_other_formulas": [{"formula": "InGaF4", "space_group": "C2/c", "share_of_atoms": 0.5, "formation_energy_eV_per_atom": -2.561, "structure_is_from": "OQMD"}, {"formula": "LiGaF4", "space_group": "P2_1/c", "share_of_atoms": 0.5, "formation_energy_eV_per_atom": -3.013, "structure_is_by_analogy": true}], "energy_above_that_mixture_meV_per_atom": 122}, "structure": {"cell": {"a": 5.188, "c": 7.573}, "sites": [["Li", "1a", 0, 0, 0], ["In", "1b", 0, 0, 0.5], ["Ga", "2d", "1/3", "2/3", 0.2125], ["F", "2d", "1/3", "2/3", 0.4494], ["F", "6g", 0.0207, 0.3201, 0.1527]], "relaxed_in": "r²SCAN", "before_relaxation": {"source": "a calculated one from the Alexandria database", "space_group": "P-3", "cell": {"a": 5.413, "c": 7.63}, "sites": [["Li", "1a", 0, 0, 0], ["In", "1b", 0, 0, 0.5], ["Ga", "2d", "1/3", "2/3", 0.2245], ["F", "2d", "1/3", "2/3", 0.4618], ["F", "6g", 0.0469, 0.3225, 0.1596]]}}, "notes_on_the_results": {"notes": ["DFT reaches this structure both by itself and after a learned potential has taken the relaxation's first steps. No distortion of lower symmetry was looked for, except any that an order of spins or orbitals brings, so the crystal may be unstable against one.", "Through its 6 F, Li shares faces with 2 In, and corners with 6 Ga. Through its 12 F, In shares faces with 2 Li, and edges with 6 In and 6 Ga. Through its 4 F, Ga shares edges with 3 In, and corners with 3 Li.", "No moments survive from a start with parallel spins.", "The band gap is indirect, from a point near k = (0.65, −0.35, 0.26) to A. The least direct gap lies at M. Here k is in the reciprocal axes of the conventional cell."]}, "run_times": {"relaxation_and_ground_state": ["The learned potential PET-MAD, first guess at the structure, which DFT may not use (12 atoms): 17 s on 4 vCPUs (AMD EPYC).", "r²SCAN single point, 2 runs (12 atoms, 48 k-points, spin-polarised): 8 to 9 s each on 4 vCPUs (Intel Xeon).", "r²SCAN relaxation, 3 runs (12 atoms): from 12 s (36 k-points, 6 steps) to 15 s (36 k-points, 8 steps) on 4 vCPUs (Intel Xeon), summing to 42 s.", "r²SCAN relaxation (12 atoms, 245 k-points, 2 steps): 8 s on 16 vCPUs (Intel Xeon).", "r²SCAN single point with band energies, 3 runs (12 atoms, 48 k-points): from 12 s (bands at 21 k-points) to 17 s (bands at 46 k-points) on 4 vCPUs (Intel Xeon), summing to 46 s.", "Together these used 10 vCPU-minutes."]}}